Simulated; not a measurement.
{"material": "amorphous Ga₀.₅Y₀.₅O₁.₂₉N₀.₁₄ on GaN", "family": "amorphous insulators on GaN and silicon carbide", "design": {"channel": "GaN", "host": "Ga", "guest": "Y", "share": 0.5, "nitrogen": 0.1}, "what": "one periodic stack of amorphous Ga₀.₅Y₀.₅O₁.₂₉N₀.₁₄ and GaN(0001), with two interfaces", "formula": "Ga144Y24H18N128O69", "method": "Quenched from the melt with the learned potential PET-MAD, and partly relaxed in r²SCAN with the channel's inner planes held. The barriers use this stack's line-up, HSE06 edges for the channel, and dielectric-dependent PBE0 edges for the vibrating glass. The channel is two mirrored halves, whose backs are capped with hydrogen and face each other across a gap.", "check_against_measurements": {"summary": "Barriers for holes were compared with 18 photoemission values from three groups, mostly of simple oxides on GaN. A change of insulator within one group's values was 0.63 eV off, against 1.03 eV for predicting no change, but among the metal oxides alone it was hardly better than predicting no change. Barriers for electrons failed the same check (1.6 eV off, no better than no change), and oxynitrides, the interface's own dipole and the other properties are unchecked.", "properties": {"barrier for holes": {"bar": "missed, with an error in a change of 0.63 eV, where 0.5 was allowed and predicting no change gives 1.03", "least_change_taken_as_resolved": "0.65 eV"}}, "failed": {"barrier for electrons": "an error in a change of 1.63 eV, against a bar of 0.50 and 1.60 for predicting no change"}}, "known_limit": "Against 12 measured cases on GaN and SiC, ten of this method's conduction edges were within about 0.8 eV, as often high as low. MgO's was about 3 eV too low, and that of an oxide of Al and Ti 1.5 eV too high. So a change in the barrier for electrons between insulators was no better than predicting none.", "caveats": ["By our own rule, a cell is partly crystallised if its cations' strongest Bragg peak is over half a perfect crystal's. Glassy ones have 0.15 to 0.4 of it, and some lie between.", "The hybrid's gaps of these glasses can miss those of real films by about 2 eV either way. Silica's is 9.9 eV against a measured 8.9 (Afanas'ev and Stesmans, 2000), and MgO's barriers on GaN are 2.3 eV for holes and 0.1 for electrons, against a measured 1.2 and 2.8 (Supardan and colleagues, 2019)."], "against_photoemission": "This very pair wasn't compared. In the check's Ga₂O₃ on GaN, the insulator's conduction edge over the channel's valence edge is 0.38 eV below one group's measured value, and the barrier for holes is within 0.1 eV of one group's measured value. Nitrogen moves the valence edge, and this design may miss by another amount.", "quench_ps": 13.8, "partly_crystallised": false, "strongest_bragg_peak_of_the_cations": 0.308, "barriers_ev": {"electrons": 0.815, "holes": 0.78}, "r2scan_gap_at_one_k_point_ev": 1.516, "largest_force_left_ev_angstrom": 0.069, "structure_from_learned_potential": {"lattice_angstrom": [[9.567, 5.524, 0.0], [-9.567, 5.524, 0.0], [0.0, 0.0, 47.108]], "sites_fractional": [["Ga", 0.0043, 0.5013, 0.5964], ["Ga", 0.1699, 0.8333, 0.5964], ["Ga", 0.0025, 0.9988, 0.5961], ["Ga", 0.17, 0.3335, 0.5947], ["Ga", 0.3389, 0.6674, 0.5974], ["Ga", 0.3363, 0.1672, 0.5941], ["Ga", 0.5043, 0.501, 0.5958], ["Ga", 0.6718, 0.8371, 0.596], ["Ga", 0.5051, 0.0035, 0.5943], ["Ga", 0.673, 0.3375, 0.5946], ["Ga", 0.8348, 0.6657, 0.5944], ["Ga", 0.839, 0.1691, 0.594], ["N", 0.1721, 0.6674, 0.5829], ["N", 0.336, 0.0002, 0.582], ["N", 0.1686, 0.1657, 0.5816], ["N", 0.3377, 0.5016, 0.5825], ["N", 0.5032, 0.8343, 0.5826], ["N", 0.5042, 0.3346, 0.5817], ["N", 0.6685, 0.6689, 0.5821], ["N", 0.8376, 0.0014, 0.5816], ["N", 0.6718, 0.1698, 0.5814], ["N", 0.8387, 0.5009, 0.5812], ["N", 0.0035, 0.8336, 0.5821], ["N", 0.0044, 0.3356, 0.5817], ["Ga", 0.1675, 0.6667, 0.5412], ["Ga", 0.3332, 0.9996, 0.5404], ["Ga", 0.1664, 0.1662, 0.5403], ["Ga", 0.3341, 0.5007, 0.5408], ["Ga", 0.5002, 0.8328, 0.5408], ["Ga", 0.5006, 0.3338, 0.5403], ["Ga", 0.6668, 0.667, 0.5406], ["Ga", 0.8339, 0.9998, 0.5404], ["Ga", 0.6673, 0.1672, 0.5401], ["Ga", 0.8344, 0.5001, 0.5402], ["Ga", 0.0008, 0.8336, 0.5407], ["Ga", 0.0006, 0.3341, 0.5403], ["N", 0.0, 0.5, 0.5269], ["N", 0.1667, 0.8333, 0.5269], ["N", 0.0, 0.0, 0.5269], ["N", 0.1667, 0.3333, 0.5269], ["N", 0.3333, 0.6667, 0.5269], ["N", 0.3333, 0.1667, 0.5269], ["N", 0.5, 0.5, 0.5269], ["N", 0.6667, 0.8333, 0.5269], ["N", 0.5, 0.0, 0.5269], ["N", 0.6667, 0.3333, 0.5269], ["N", 0.8333, 0.6667, 0.5269], ["N", 0.8333, 0.1667, 0.5269], ["Ga", 0.0, 0.5, 0.4853], ["Ga", 0.1667, 0.8333, 0.4853], ["Ga", 0.0, 0.0, 0.4853], ["Ga", 0.1667, 0.3333, 0.4853], ["Ga", 0.3333, 0.6667, 0.4853], ["Ga", 0.3333, 0.1667, 0.4853], ["Ga", 0.5, 0.5, 0.4853], ["Ga", 0.6667, 0.8333, 0.4853], ["Ga", 0.5, 0.0, 0.4853], ["Ga", 0.6667, 0.3333, 0.4853], ["Ga", 0.8333, 0.6667, 0.4853], ["Ga", 0.8333, 0.1667, 0.4853], ["N", 0.1667, 0.6667, 0.4717], ["N", 0.3333, 1.0, 0.4717], ["N", 0.1667, 0.1667, 0.4717], ["N", 0.3333, 0.5, 0.4717], ["N", 0.5, 0.8333, 0.4717], ["N", 0.5, 0.3333, 0.4717], ["N", 0.6667, 0.6667, 0.4717], ["N", 0.8333, 1.0, 0.4717], ["N", 0.6667, 0.1667, 0.4717], ["N", 0.8333, 0.5, 0.4717], ["N", 0.0, 0.8333, 0.4717], ["N", 1.0, 0.3333, 0.4717], ["Ga", 0.1667, 0.6667, 0.4302], ["Ga", 0.3333, 1.0, 0.4302], ["Ga", 0.1667, 0.1667, 0.4302], ["Ga", 0.3333, 0.5, 0.4302], ["Ga", 0.5, 0.8333, 0.4302], ["Ga", 0.5, 0.3333, 0.4302], ["Ga", 0.6667, 0.6667, 0.4302], ["Ga", 0.8333, 1.0, 0.4302], ["Ga", 0.6667, 0.1667, 0.4302], ["Ga", 0.8333, 0.5, 0.4302], ["Ga", 0.0, 0.8333, 0.4302], ["Ga", 1.0, 0.3333, 0.4302], ["N", 0.0, 0.5, 0.4166], ["N", 0.1667, 0.8333, 0.4166], ["N", 0.0, 0.0, 0.4166], ["N", 0.1667, 0.3333, 0.4166], ["N", 0.3333, 0.6667, 0.4166], ["N", 0.3333, 0.1667, 0.4166], ["N", 0.5, 0.5, 0.4166], ["N", 0.6667, 0.8333, 0.4166], ["N", 0.5, 0.0, 0.4166], ["N", 0.6667, 0.3333, 0.4166], ["N", 0.8333, 0.6667, 0.4166], ["N", 0.8333, 0.1667, 0.4166], ["Ga", 0.0, 0.5, 0.3751], ["Ga", 0.1667, 0.8333, 0.3751], ["Ga", 0.0, 0.0, 0.3751], ["Ga", 0.1667, 0.3333, 0.3751], ["Ga", 0.3333, 0.6667, 0.3751], ["Ga", 0.3333, 0.1667, 0.3751], ["Ga", 0.5, 0.5, 0.3751], ["Ga", 0.6667, 0.8333, 0.3751], ["Ga", 0.5, 0.0, 0.3751], ["Ga", 0.6667, 0.3333, 0.3751], ["Ga", 0.8333, 0.6667, 0.3751], ["Ga", 0.8333, 0.1667, 0.3751], ["N", 0.1667, 0.6667, 0.3615], ["N", 0.3333, 1.0, 0.3615], ["N", 0.1667, 0.1667, 0.3615], ["N", 0.3333, 0.5, 0.3615], ["N", 0.5, 0.8333, 0.3615], ["N", 0.5, 0.3333, 0.3615], ["N", 0.6667, 0.6667, 0.3615], ["N", 0.8333, 1.0, 0.3615], ["N", 0.6667, 0.1667, 0.3615], ["N", 0.8333, 0.5, 0.3615], ["N", 0.0, 0.8333, 0.3615], ["N", 1.0, 0.3333, 0.3615], ["H", 0.3333, 1.0, 0.3398], ["H", 0.1667, 0.1667, 0.3398], ["H", 0.3333, 0.5, 0.3398], ["H", 0.5, 0.8333, 0.3398], ["H", 0.6667, 0.6667, 0.3398], ["H", 0.6667, 0.1667, 0.3398], ["H", 0.8333, 0.5, 0.3398], ["H", 0.0, 0.8333, 0.3398], ["H", 1.0, 0.3333, 0.3398], ["Ga", 0.9988, 0.5044, 0.0007], ["Ga", 0.1682, 0.8397, 0.0019], ["Ga", 0.0009, 0.0036, 0.997], ["Ga", 0.1708, 0.3349, 0.0026], ["Ga", 0.3345, 0.6695, 0.0077], ["Ga", 0.3334, 0.1715, 0.9964], ["Ga", 0.5045, 0.5046, 0.9998], ["Ga", 0.6703, 0.8359, 0.0002], ["Ga", 0.4982, 0.0032, 0.9988], ["Ga", 0.6654, 0.3347, 0.9999], ["Ga", 0.8363, 0.6677, 0.9969], ["Ga", 0.8368, 0.1714, 0.0031], ["N", 0.1669, 0.669, 0.014], ["N", 0.3369, 0.0076, 0.0134], ["N", 0.1687, 0.1675, 0.0136], ["N", 0.3378, 0.504, 0.0143], ["N", 0.5018, 0.8378, 0.0135], ["N", 0.4985, 0.3353, 0.0133], ["N", 0.6707, 0.6699, 0.0131], ["N", 0.8347, 0.0026, 0.0139], ["N", 0.6655, 0.1674, 0.0134], ["N", 0.8326, 0.5016, 0.0135], ["N", 0.998, 0.8345, 0.0137], ["N", 0.0044, 0.3401, 0.0146], ["Ga", 0.1648, 0.6669, 0.0562], ["Ga", 0.3343, 0.0023, 0.0547], ["Ga", 0.1669, 0.1648, 0.0546], ["Ga", 0.3345, 0.4989, 0.0562], ["Ga", 0.5027, 0.8364, 0.0558], ["Ga", 0.499, 0.3326, 0.0545], ["Ga", 0.6681, 0.6669, 0.0545], ["Ga", 0.8348, 0.0, 0.055], ["Ga", 0.666, 0.1671, 0.055], ["Ga", 0.8326, 0.5008, 0.0548], ["Ga", 0.9983, 0.8334, 0.0545], ["Ga", 0.0006, 0.3344, 0.0557], ["N", 0.0, 0.5, 0.0687], ["N", 0.1667, 0.8333, 0.0687], ["N", 0.0, 0.0, 0.0687], ["N", 0.1667, 0.3333, 0.0687], ["N", 0.3333, 0.6667, 0.0687], ["N", 0.3333, 0.1667, 0.0687], ["N", 0.5, 0.5, 0.0687], ["N", 0.6667, 0.8333, 0.0687], ["N", 0.5, 0.0, 0.0687], ["N", 0.6667, 0.3333, 0.0687], ["N", 0.8333, 0.6667, 0.0687], ["N", 0.8333, 0.1667, 0.0687], ["Ga", 0.0, 0.5, 0.1103], ["Ga", 0.1667, 0.8333, 0.1103], ["Ga", 0.0, 0.0, 0.1103], ["Ga", 0.1667, 0.3333, 0.1103], ["Ga", 0.3333, 0.6667, 0.1103], ["Ga", 0.3333, 0.1667, 0.1103], ["Ga", 0.5, 0.5, 0.1103], ["Ga", 0.6667, 0.8333, 0.1103], ["Ga", 0.5, 0.0, 0.1103], ["Ga", 0.6667, 0.3333, 0.1103], ["Ga", 0.8333, 0.6667, 0.1103], ["Ga", 0.8333, 0.1667, 0.1103], ["N", 0.1667, 0.6667, 0.1239], ["N", 0.3333, 1.0, 0.1239], ["N", 0.1667, 0.1667, 0.1239], ["N", 0.3333, 0.5, 0.1239], ["N", 0.5, 0.8333, 0.1239], ["N", 0.5, 0.3333, 0.1239], ["N", 0.6667, 0.6667, 0.1239], ["N", 0.8333, 1.0, 0.1239], ["N", 0.6667, 0.1667, 0.1239], ["N", 0.8333, 0.5, 0.1239], ["N", 0.0, 0.8333, 0.1239], ["N", 1.0, 0.3333, 0.1239], ["Ga", 0.1667, 0.6667, 0.1654], ["Ga", 0.3333, 1.0, 0.1654], ["Ga", 0.1667, 0.1667, 0.1654], ["Ga", 0.3333, 0.5, 0.1654], ["Ga", 0.5, 0.8333, 0.1654], ["Ga", 0.5, 0.3333, 0.1654], ["Ga", 0.6667, 0.6667, 0.1654], ["Ga", 0.8333, 1.0, 0.1654], ["Ga", 0.6667, 0.1667, 0.1654], ["Ga", 0.8333, 0.5, 0.1654], ["Ga", 0.0, 0.8333, 0.1654], ["Ga", 1.0, 0.3333, 0.1654], ["N", 0.0, 0.5, 0.179], ["N", 0.1667, 0.8333, 0.179], ["N", 0.0, 0.0, 0.179], ["N", 0.1667, 0.3333, 0.179], ["N", 0.3333, 0.6667, 0.179], ["N", 0.3333, 0.1667, 0.179], ["N", 0.5, 0.5, 0.179], ["N", 0.6667, 0.8333, 0.179], ["N", 0.5, 0.0, 0.179], ["N", 0.6667, 0.3333, 0.179], ["N", 0.8333, 0.6667, 0.179], ["N", 0.8333, 0.1667, 0.179], ["Ga", 0.0, 0.5, 0.2205], ["Ga", 0.1667, 0.8333, 0.2205], ["Ga", 0.0, 0.0, 0.2205], ["Ga", 0.1667, 0.3333, 0.2205], ["Ga", 0.3333, 0.6667, 0.2205], ["Ga", 0.3333, 0.1667, 0.2205], ["Ga", 0.5, 0.5, 0.2205], ["Ga", 0.6667, 0.8333, 0.2205], ["Ga", 0.5, 0.0, 0.2205], ["Ga", 0.6667, 0.3333, 0.2205], ["Ga", 0.8333, 0.6667, 0.2205], ["Ga", 0.8333, 0.1667, 0.2205], ["N", 0.1667, 0.6667, 0.2341], ["N", 0.3333, 1.0, 0.2341], ["N", 0.1667, 0.1667, 0.2341], ["N", 0.3333, 0.5, 0.2341], ["N", 0.5, 0.8333, 0.2341], ["N", 0.5, 0.3333, 0.2341], ["N", 0.6667, 0.6667, 0.2341], ["N", 0.8333, 1.0, 0.2341], ["N", 0.6667, 0.1667, 0.2341], ["N", 0.8333, 0.5, 0.2341], ["N", 0.0, 0.8333, 0.2341], ["N", 1.0, 0.3333, 0.2341], ["H", 0.3333, 1.0, 0.2558], ["H", 0.1667, 0.1667, 0.2558], ["H", 0.3333, 0.5, 0.2558], ["H", 0.5, 0.8333, 0.2558], ["H", 0.6667, 0.6667, 0.2558], ["H", 0.6667, 0.1667, 0.2558], ["H", 0.8333, 0.5, 0.2558], ["H", 0.0, 0.8333, 0.2558], ["H", 1.0, 0.3333, 0.2558], ["O", 0.1778, 0.8384, 0.6356], ["Y", 0.3573, 0.8559, 0.6606], ["Y", 0.6968, 0.5668, 0.8683], ["O", 0.8109, 0.5321, 0.7669], ["O", 0.8516, 0.1924, 0.9636], ["Y", 0.4488, 0.8014, 0.7815], ["Ga", 0.2115, 0.8718, 0.7219], ["O", 0.1728, 0.8445, 0.9636], ["O", 0.3643, 0.5715, 0.7986], ["N", 0.0061, 0.0037, 0.9575], ["Ga", 0.573, 0.1606, 0.8826], ["Ga", 0.0247, 0.1812, 0.8364], ["Y", 0.5563, 0.6729, 0.6653], ["O", 0.1143, 0.8081, 0.8555], ["O", 0.8398, 0.1452, 0.7382], ["Ga", 0.8578, 0.2158, 0.7026], ["Ga", 0.6766, 0.1736, 0.6476], ["O", 0.8252, 0.1567, 0.6342], ["Ga", 0.8803, 0.2093, 0.8935], ["O", 0.2691, 0.8201, 0.7997], ["Y", 0.823, 0.4761, 0.931], ["N", 0.004, 0.0043, 0.637], ["O", 0.7962, 0.0227, 0.9013], ["O", 0.5188, 0.0219, 0.6337], ["O", 0.5491, 0.0586, 0.8001], ["O", 0.998, 0.4922, 0.6357], ["O", 0.1665, 0.324, 0.6339], ["O", 0.3591, 0.9967, 0.6949], ["O", 0.3638, 0.4987, 0.6863], ["O", 0.0579, 0.6883, 0.7393], ["Ga", 0.9952, 0.7582, 0.8864], ["Y", 0.8206, 0.8617, 0.7932], ["O", 0.7309, 0.7523, 0.6947], ["O", 0.014, 0.8543, 0.8014], ["O", 0.111, 0.8775, 0.9133], ["O", 0.0932, 0.0749, 0.8531], ["O", 0.2484, 0.6136, 0.8569], ["Y", 0.363, 0.0474, 0.7792], ["O", 0.1967, 0.3406, 0.8346], ["Ga", 0.507, 0.3534, 0.9441], ["Ga", 0.6303, 0.3705, 0.7537], ["O", 0.875, 0.8786, 0.7463], ["N", 0.2178, 0.6848, 0.6936], ["O", 0.7343, 0.24, 0.9058], ["Ga", 0.8426, 0.4984, 0.6513], ["O", 0.4008, 0.1274, 0.8943], ["Y", 0.9982, 0.8109, 0.66], ["O", 0.5188, 0.8292, 0.6912], ["O", 0.6698, 0.9153, 0.7717], ["O", 0.8144, 0.5637, 0.8292], ["Ga", 0.1681, 0.168, 0.6484], ["Ga", 0.699, 0.5152, 0.7989], ["O", 0.2782, 0.2969, 0.7387], ["Ga", 0.0104, 0.8416, 0.9482], ["Y", 0.0445, 0.6803, 0.7858], ["Y", 0.3428, 0.2385, 0.8586], ["O", 0.5365, 0.6976, 0.8976], ["O", 0.0394, 0.3175, 0.9139], ["Ga", 0.2151, 0.5088, 0.8232], ["O", 0.566, 0.1919, 0.7418], ["Ga", 0.8448, 0.0097, 0.6503], ["O", 0.1798, 0.1915, 0.6867], ["N", 0.8486, 0.6672, 0.9563], ["Ga", 0.5146, 0.1592, 0.7041], ["Y", 0.177, 0.4858, 0.6631], ["O", 0.06, 0.8825, 0.7028], ["Ga", 0.5075, 0.3327, 0.6485], ["Y", 0.6592, 0.8724, 0.8692], ["Y", 0.3282, 0.9971, 0.934], ["Y", 0.9123, 0.4427, 0.8438], ["Ga", 0.5312, 0.6429, 0.824], ["N", 0.3428, 0.1882, 0.9552], ["O", 0.8596, 0.0559, 0.6885], ["O", 0.922, 0.2478, 0.8563], ["Y", 0.771, 0.1385, 0.7816], ["O", 0.1712, 0.3466, 0.9634], ["O", 0.5173, 0.4944, 0.6352], ["O", 0.3629, 0.8655, 0.7444], ["O", 0.837, 0.6495, 0.633], ["Y", 0.3396, 0.5191, 0.8844], ["O", 0.3504, 0.6678, 0.6371], ["Ga", 0.5999, 0.2363, 0.8157], ["O", 0.5106, 0.511, 0.9605], ["O", 0.5043, 0.7977, 0.83], ["Y", 0.1574, 0.1888, 0.9325], ["O", 0.596, 0.288, 0.8536], ["O", 0.4751, 0.4953, 0.8512], ["O", 0.6202, 0.4637, 0.913], ["O", 0.6567, 0.3397, 0.9609], ["O", 0.5969, 0.4924, 0.7337], ["O", 0.2897, 0.3138, 0.896], ["O", 0.6894, 0.8507, 0.6354], ["O", 0.9079, 0.0844, 0.8069], ["Y", 0.6901, 0.0249, 0.9405], ["Y", 0.7063, 0.9014, 0.7229], ["Ga", 0.3443, 0.3387, 0.702], ["O", 0.3117, 0.0621, 0.8265], ["Y", 0.432, 0.484, 0.7613], ["N", 0.8888, 0.5843, 0.6868], ["O", 0.2095, 0.0032, 0.7481], ["O", 0.497, 0.9968, 0.959], ["O", 0.6591, 0.8393, 0.9611], ["O", 0.787, 0.3067, 0.8092], ["Ga", 0.0149, 0.3467, 0.9513], ["Ga", 0.3715, 0.735, 0.7174], ["Ga", 0.1175, 0.9463, 0.8325], ["O", 0.6817, 0.1808, 0.6872], ["O", 0.6286, 0.6344, 0.7906], ["O", 0.8247, 0.7516, 0.8939], ["O", 0.0657, 0.5192, 0.8097], ["O", 0.4553, 0.6764, 0.7433], ["N", 0.5367, 0.3345, 0.791], ["N", 0.6753, 0.3371, 0.6362], ["Ga", 0.0317, 0.5743, 0.7057], ["O", 0.9038, 0.5571, 0.8858], ["O", 0.5299, 0.9812, 0.8731], ["Y", 0.8286, 0.6726, 0.7239], ["O", 0.4837, 0.3, 0.6876], ["Y", 0.0781, 0.0646, 0.7262], ["Y", 0.3387, 0.8507, 0.845], ["Y", 0.6745, 0.6866, 0.9335], ["O", 0.3376, 0.1875, 0.634], ["O", 0.9947, 0.4938, 0.9607], ["O", 0.0053, 0.3908, 0.6977], ["O", 0.7173, 0.7557, 0.8397]]}, "structure_after_r2scan": {"lattice_angstrom": [[9.567, 5.524, 0.0], [-9.567, 5.524, 0.0], [0.0, 0.0, 47.108]], "sites_fractional": [["Ga", 0.0015, 0.4989, 0.5963], ["Ga", 0.1675, 0.8312, 0.5964], ["Ga", 0.9994, 0.9964, 0.5962], ["Ga", 0.1676, 0.3311, 0.5948], ["Ga", 0.3358, 0.6646, 0.5974], ["Ga", 0.3336, 0.1652, 0.5941], ["Ga", 0.5022, 0.4989, 0.5959], ["Ga", 0.6691, 0.8344, 0.5961], ["Ga", 0.5024, 0.0009, 0.5944], ["Ga", 0.6702, 0.3348, 0.5948], ["Ga", 0.8329, 0.6635, 0.5943], ["Ga", 0.8364, 0.1667, 0.5943], ["N", 0.1696, 0.6652, 0.5828], ["N", 0.3339, 0.9986, 0.5819], ["N", 0.1661, 0.1635, 0.5815], ["N", 0.3356, 0.4992, 0.5825], ["N", 0.5009, 0.8321, 0.5826], ["N", 0.5019, 0.3326, 0.5817], ["N", 0.6666, 0.6669, 0.5821], ["N", 0.8348, 0.9994, 0.5817], ["N", 0.6695, 0.1674, 0.5814], ["N", 0.8361, 0.4984, 0.5811], ["N", 0.0016, 0.8319, 0.582], ["N", 0.0019, 0.3331, 0.5818], ["Ga", 0.1672, 0.6665, 0.5412], ["Ga", 0.333, 0.9994, 0.5405], ["Ga", 0.1661, 0.166, 0.5404], ["Ga", 0.3339, 0.5004, 0.5409], ["Ga", 0.4999, 0.8326, 0.541], ["Ga", 0.5004, 0.3337, 0.5404], ["Ga", 0.6665, 0.6668, 0.5407], ["Ga", 0.8336, 0.9996, 0.5405], ["Ga", 0.6671, 0.167, 0.5402], ["Ga", 0.8341, 0.4998, 0.5402], ["Ga", 0.0006, 0.8335, 0.5407], ["Ga", 0.0003, 0.3338, 0.5405], ["N", 0.0, 0.5, 0.5269], ["N", 0.1667, 0.8333, 0.5269], ["N", 0.0, 0.0, 0.5269], ["N", 0.1667, 0.3333, 0.5269], ["N", 0.3333, 0.6667, 0.5269], ["N", 0.3333, 0.1667, 0.5269], ["N", 0.5, 0.5, 0.5269], ["N", 0.6667, 0.8333, 0.5269], ["N", 0.5, 0.0, 0.5269], ["N", 0.6667, 0.3333, 0.5269], ["N", 0.8333, 0.6667, 0.5269], ["N", 0.8333, 0.1667, 0.5269], ["Ga", 0.0, 0.5, 0.4853], ["Ga", 0.1667, 0.8333, 0.4853], ["Ga", 0.0, 0.0, 0.4853], ["Ga", 0.1667, 0.3333, 0.4853], ["Ga", 0.3333, 0.6667, 0.4853], ["Ga", 0.3333, 0.1667, 0.4853], ["Ga", 0.5, 0.5, 0.4853], ["Ga", 0.6667, 0.8333, 0.4853], ["Ga", 0.5, 0.0, 0.4853], ["Ga", 0.6667, 0.3333, 0.4853], ["Ga", 0.8333, 0.6667, 0.4853], ["Ga", 0.8333, 0.1667, 0.4853], ["N", 0.1667, 0.6667, 0.4717], ["N", 0.3333, 1.0, 0.4717], ["N", 0.1667, 0.1667, 0.4717], ["N", 0.3333, 0.5, 0.4717], ["N", 0.5, 0.8333, 0.4717], ["N", 0.5, 0.3333, 0.4717], ["N", 0.6667, 0.6667, 0.4717], ["N", 0.8333, 1.0, 0.4717], ["N", 0.6667, 0.1667, 0.4717], ["N", 0.8333, 0.5, 0.4717], ["N", 0.0, 0.8333, 0.4717], ["N", 1.0, 0.3333, 0.4717], ["Ga", 0.1667, 0.6667, 0.4302], ["Ga", 0.3333, 1.0, 0.4302], ["Ga", 0.1667, 0.1667, 0.4302], ["Ga", 0.3333, 0.5, 0.4302], ["Ga", 0.5, 0.8333, 0.4302], ["Ga", 0.5, 0.3333, 0.4302], ["Ga", 0.6667, 0.6667, 0.4302], ["Ga", 0.8333, 1.0, 0.4302], ["Ga", 0.6667, 0.1667, 0.4302], ["Ga", 0.8333, 0.5, 0.4302], ["Ga", 0.0, 0.8333, 0.4302], ["Ga", 1.0, 0.3333, 0.4302], ["N", 0.0, 0.5, 0.4166], ["N", 0.1667, 0.8333, 0.4166], ["N", 0.0, 0.0, 0.4166], ["N", 0.1667, 0.3333, 0.4166], ["N", 0.3333, 0.6667, 0.4166], ["N", 0.3333, 0.1667, 0.4166], ["N", 0.5, 0.5, 0.4166], ["N", 0.6667, 0.8333, 0.4166], ["N", 0.5, 0.0, 0.4166], ["N", 0.6667, 0.3333, 0.4166], ["N", 0.8333, 0.6667, 0.4166], ["N", 0.8333, 0.1667, 0.4166], ["Ga", 0.0, 0.5, 0.3751], ["Ga", 0.1667, 0.8333, 0.3751], ["Ga", 0.0, 0.0, 0.3751], ["Ga", 0.1667, 0.3333, 0.3751], ["Ga", 0.3333, 0.6667, 0.3751], ["Ga", 0.3333, 0.1667, 0.3751], ["Ga", 0.5, 0.5, 0.3751], ["Ga", 0.6667, 0.8333, 0.3751], ["Ga", 0.5, 0.0, 0.3751], ["Ga", 0.6667, 0.3333, 0.3751], ["Ga", 0.8333, 0.6667, 0.3751], ["Ga", 0.8333, 0.1667, 0.3751], ["N", 0.1667, 0.6667, 0.3615], ["N", 0.3333, 1.0, 0.3615], ["N", 0.1667, 0.1667, 0.3615], ["N", 0.3333, 0.5, 0.3615], ["N", 0.5, 0.8333, 0.3615], ["N", 0.5, 0.3333, 0.3615], ["N", 0.6667, 0.6667, 0.3615], ["N", 0.8333, 1.0, 0.3615], ["N", 0.6667, 0.1667, 0.3615], ["N", 0.8333, 0.5, 0.3615], ["N", 0.0, 0.8333, 0.3615], ["N", 1.0, 0.3333, 0.3615], ["H", 0.3333, 1.0, 0.3398], ["H", 0.1667, 0.1667, 0.3398], ["H", 0.3333, 0.5, 0.3398], ["H", 0.5, 0.8333, 0.3398], ["H", 0.6667, 0.6667, 0.3398], ["H", 0.6667, 0.1667, 0.3398], ["H", 0.8333, 0.5, 0.3398], ["H", 0.0, 0.8333, 0.3398], ["H", 1.0, 0.3333, 0.3398], ["Ga", 0.9963, 0.5024, 0.0004], ["Ga", 0.1658, 0.8377, 0.0017], ["Ga", 0.9989, 0.0014, 0.9968], ["Ga", 0.1679, 0.3333, 0.0022], ["Ga", 0.333, 0.6684, 0.0073], ["Ga", 0.3314, 0.1709, 0.9963], ["Ga", 0.5025, 0.5033, 0.9997], ["Ga", 0.6683, 0.8345, 0.9998], ["Ga", 0.4954, 0.0016, 0.9987], ["Ga", 0.6634, 0.3335, 0.9998], ["Ga", 0.834, 0.6665, 0.9967], ["Ga", 0.8335, 0.1687, 0.0028], ["N", 0.1649, 0.6671, 0.0139], ["N", 0.3344, 0.0061, 0.0133], ["N", 0.1666, 0.1666, 0.0135], ["N", 0.3353, 0.5023, 0.0141], ["N", 0.5001, 0.8367, 0.0135], ["N", 0.4972, 0.3345, 0.0133], ["N", 0.6686, 0.6688, 0.0131], ["N", 0.8329, 0.0011, 0.0138], ["N", 0.6632, 0.1661, 0.0134], ["N", 0.8308, 0.5002, 0.0134], ["N", 0.9965, 0.833, 0.0137], ["N", 0.0015, 0.3379, 0.0144], ["Ga", 0.1645, 0.6667, 0.056], ["Ga", 0.334, 0.0022, 0.0545], ["Ga", 0.1667, 0.1648, 0.0545], ["Ga", 0.3342, 0.4986, 0.056], ["Ga", 0.5025, 0.8363, 0.0556], ["Ga", 0.4988, 0.3324, 0.0544], ["Ga", 0.668, 0.6669, 0.0544], ["Ga", 0.8346, 0.9998, 0.0549], ["Ga", 0.6656, 0.1669, 0.0549], ["Ga", 0.8322, 0.5007, 0.0546], ["Ga", 0.998, 0.8332, 0.0544], ["Ga", 0.0003, 0.3342, 0.0556], ["N", 0.0, 0.5, 0.0687], ["N", 0.1667, 0.8333, 0.0687], ["N", 0.0, 0.0, 0.0687], ["N", 0.1667, 0.3333, 0.0687], ["N", 0.3333, 0.6667, 0.0687], ["N", 0.3333, 0.1667, 0.0687], ["N", 0.5, 0.5, 0.0687], ["N", 0.6667, 0.8333, 0.0687], ["N", 0.5, 0.0, 0.0687], ["N", 0.6667, 0.3333, 0.0687], ["N", 0.8333, 0.6667, 0.0687], ["N", 0.8333, 0.1667, 0.0687], ["Ga", 0.0, 0.5, 0.1103], ["Ga", 0.1667, 0.8333, 0.1103], ["Ga", 0.0, 0.0, 0.1103], ["Ga", 0.1667, 0.3333, 0.1103], ["Ga", 0.3333, 0.6667, 0.1103], ["Ga", 0.3333, 0.1667, 0.1103], ["Ga", 0.5, 0.5, 0.1103], ["Ga", 0.6667, 0.8333, 0.1103], ["Ga", 0.5, 0.0, 0.1103], ["Ga", 0.6667, 0.3333, 0.1103], ["Ga", 0.8333, 0.6667, 0.1103], ["Ga", 0.8333, 0.1667, 0.1103], ["N", 0.1667, 0.6667, 0.1239], ["N", 0.3333, 1.0, 0.1239], ["N", 0.1667, 0.1667, 0.1239], ["N", 0.3333, 0.5, 0.1239], ["N", 0.5, 0.8333, 0.1239], ["N", 0.5, 0.3333, 0.1239], ["N", 0.6667, 0.6667, 0.1239], ["N", 0.8333, 1.0, 0.1239], ["N", 0.6667, 0.1667, 0.1239], ["N", 0.8333, 0.5, 0.1239], ["N", 0.0, 0.8333, 0.1239], ["N", 1.0, 0.3333, 0.1239], ["Ga", 0.1667, 0.6667, 0.1654], ["Ga", 0.3333, 1.0, 0.1654], ["Ga", 0.1667, 0.1667, 0.1654], ["Ga", 0.3333, 0.5, 0.1654], ["Ga", 0.5, 0.8333, 0.1654], ["Ga", 0.5, 0.3333, 0.1654], ["Ga", 0.6667, 0.6667, 0.1654], ["Ga", 0.8333, 1.0, 0.1654], ["Ga", 0.6667, 0.1667, 0.1654], ["Ga", 0.8333, 0.5, 0.1654], ["Ga", 0.0, 0.8333, 0.1654], ["Ga", 1.0, 0.3333, 0.1654], ["N", 0.0, 0.5, 0.179], ["N", 0.1667, 0.8333, 0.179], ["N", 0.0, 0.0, 0.179], ["N", 0.1667, 0.3333, 0.179], ["N", 0.3333, 0.6667, 0.179], ["N", 0.3333, 0.1667, 0.179], ["N", 0.5, 0.5, 0.179], ["N", 0.6667, 0.8333, 0.179], ["N", 0.5, 0.0, 0.179], ["N", 0.6667, 0.3333, 0.179], ["N", 0.8333, 0.6667, 0.179], ["N", 0.8333, 0.1667, 0.179], ["Ga", 0.0, 0.5, 0.2205], ["Ga", 0.1667, 0.8333, 0.2205], ["Ga", 0.0, 0.0, 0.2205], ["Ga", 0.1667, 0.3333, 0.2205], ["Ga", 0.3333, 0.6667, 0.2205], ["Ga", 0.3333, 0.1667, 0.2205], ["Ga", 0.5, 0.5, 0.2205], ["Ga", 0.6667, 0.8333, 0.2205], ["Ga", 0.5, 0.0, 0.2205], ["Ga", 0.6667, 0.3333, 0.2205], ["Ga", 0.8333, 0.6667, 0.2205], ["Ga", 0.8333, 0.1667, 0.2205], ["N", 0.1667, 0.6667, 0.2341], ["N", 0.3333, 1.0, 0.2341], ["N", 0.1667, 0.1667, 0.2341], ["N", 0.3333, 0.5, 0.2341], ["N", 0.5, 0.8333, 0.2341], ["N", 0.5, 0.3333, 0.2341], ["N", 0.6667, 0.6667, 0.2341], ["N", 0.8333, 1.0, 0.2341], ["N", 0.6667, 0.1667, 0.2341], ["N", 0.8333, 0.5, 0.2341], ["N", 0.0, 0.8333, 0.2341], ["N", 1.0, 0.3333, 0.2341], ["H", 0.3333, 1.0, 0.2558], ["H", 0.1667, 0.1667, 0.2558], ["H", 0.3333, 0.5, 0.2558], ["H", 0.5, 0.8333, 0.2558], ["H", 0.6667, 0.6667, 0.2558], ["H", 0.6667, 0.1667, 0.2558], ["H", 0.8333, 0.5, 0.2558], ["H", 0.0, 0.8333, 0.2558], ["H", 1.0, 0.3333, 0.2558], ["O", 0.174, 0.8347, 0.6355], ["Y", 0.3515, 0.8504, 0.6607], ["Y", 0.6869, 0.5577, 0.8678], ["O", 0.8029, 0.5252, 0.7668], ["O", 0.8431, 0.1849, 0.9634], ["Y", 0.4381, 0.7962, 0.7813], ["Ga", 0.2026, 0.8663, 0.7227], ["O", 0.1683, 0.8384, 0.9635], ["O", 0.3564, 0.5663, 0.798], ["N", 0.0063, 0.0006, 0.9574], ["Ga", 0.5596, 0.1551, 0.8826], ["Ga", 0.0152, 0.1734, 0.8364], ["Y", 0.5468, 0.6674, 0.6657], ["O", 0.1036, 0.7994, 0.8549], ["O", 0.8258, 0.1375, 0.7386], ["Ga", 0.848, 0.208, 0.703], ["Ga", 0.67, 0.168, 0.6479], ["O", 0.8184, 0.1506, 0.6344], ["Ga", 0.8693, 0.2045, 0.8929], ["O", 0.2608, 0.8174, 0.7994], ["Y", 0.8173, 0.4728, 0.9307], ["N", 0.9984, 0.9994, 0.637], ["O", 0.7858, 0.0175, 0.9003], ["O", 0.5125, 0.0164, 0.6337], ["O", 0.5394, 0.0519, 0.8005], ["O", 0.9929, 0.4868, 0.6355], ["O", 0.1614, 0.3192, 0.6338], ["O", 0.3466, 0.9892, 0.6947], ["O", 0.355, 0.4901, 0.6863], ["O", 0.05, 0.6812, 0.7389], ["Ga", 0.9864, 0.7516, 0.8861], ["Y", 0.8089, 0.853, 0.7934], ["O", 0.7178, 0.7439, 0.6955], ["O", 0.0012, 0.8461, 0.8017], ["O", 0.1043, 0.8697, 0.9129], ["O", 0.0822, 0.0671, 0.8534], ["O", 0.2323, 0.6016, 0.8559], ["Y", 0.3582, 0.0508, 0.7794], ["O", 0.1879, 0.3299, 0.8323], ["Ga", 0.5019, 0.35, 0.9441], ["Ga", 0.6212, 0.3628, 0.7536], ["O", 0.8644, 0.8715, 0.7466], ["N", 0.2087, 0.6756, 0.6928], ["O", 0.723, 0.2343, 0.9053], ["Ga", 0.8373, 0.4937, 0.6511], ["O", 0.3881, 0.1229, 0.8946], ["Y", 0.9954, 0.8062, 0.6602], ["O", 0.5096, 0.824, 0.6911], ["O", 0.6596, 0.9083, 0.7721], ["O", 0.8052, 0.5543, 0.8294], ["Ga", 0.1623, 0.1629, 0.6485], ["Ga", 0.6915, 0.5074, 0.7989], ["O", 0.2717, 0.2887, 0.7388], ["Ga", 0.0058, 0.8365, 0.9479], ["Y", 0.0384, 0.6783, 0.785], ["Y", 0.332, 0.2348, 0.858], ["O", 0.5257, 0.6962, 0.8983], ["O", 0.0273, 0.3116, 0.9137], ["Ga", 0.2054, 0.4989, 0.822], ["O", 0.5502, 0.1831, 0.7416], ["Ga", 0.8385, 0.0033, 0.6506], ["O", 0.1708, 0.1831, 0.6869], ["N", 0.843, 0.664, 0.9562], ["Ga", 0.5035, 0.1509, 0.7039], ["Y", 0.1689, 0.4789, 0.6633], ["O", 0.0491, 0.8747, 0.7032], ["Ga", 0.5031, 0.3293, 0.6486], ["Y", 0.6465, 0.866, 0.8688], ["Y", 0.3215, 0.9934, 0.9339], ["Y", 0.9164, 0.4455, 0.8438], ["Ga", 0.5211, 0.6354, 0.8238], ["N", 0.3379, 0.1859, 0.9553], ["O", 0.8498, 0.0482, 0.6887], ["O", 0.9208, 0.2485, 0.8564], ["Y", 0.7619, 0.1313, 0.7824], ["O", 0.1636, 0.3422, 0.9632], ["O", 0.5144, 0.4917, 0.6353], ["O", 0.3527, 0.8576, 0.7437], ["O", 0.8363, 0.6465, 0.6326], ["Y", 0.3303, 0.5173, 0.8844], ["O", 0.344, 0.6623, 0.6371], ["Ga", 0.594, 0.2304, 0.8166], ["O", 0.5063, 0.5083, 0.9606], ["O", 0.4913, 0.789, 0.8302], ["Y", 0.152, 0.1862, 0.9322], ["O", 0.5789, 0.2819, 0.8538], ["O", 0.4639, 0.4902, 0.8514], ["O", 0.6138, 0.4594, 0.9129], ["O", 0.6527, 0.3376, 0.9608], ["O", 0.5883, 0.4852, 0.7337], ["O", 0.2787, 0.3117, 0.8953], ["O", 0.6836, 0.8445, 0.6356], ["O", 0.8951, 0.074, 0.8076], ["Y", 0.6808, 0.0194, 0.9397], ["Y", 0.6951, 0.8941, 0.7235], ["Ga", 0.3354, 0.3303, 0.702], ["O", 0.2995, 0.0571, 0.8263], ["Y", 0.4238, 0.4793, 0.7607], ["N", 0.881, 0.5774, 0.6866], ["O", 0.1968, 0.9936, 0.7492], ["O", 0.4904, 0.9927, 0.959], ["O", 0.6555, 0.837, 0.9609], ["O", 0.7806, 0.2968, 0.8115], ["Ga", 0.006, 0.3401, 0.951], ["Ga", 0.3611, 0.7279, 0.7171], ["Ga", 0.1065, 0.9394, 0.8324], ["O", 0.6717, 0.1728, 0.6874], ["O", 0.6186, 0.6246, 0.7906], ["O", 0.8153, 0.7428, 0.8936], ["O", 0.0596, 0.5144, 0.8078], ["O", 0.4469, 0.671, 0.7429], ["N", 0.5317, 0.3254, 0.791], ["N", 0.6699, 0.3319, 0.6362], ["Ga", 0.0236, 0.5675, 0.7056], ["O", 0.8977, 0.5507, 0.8857], ["O", 0.5164, 0.9749, 0.8732], ["Y", 0.8193, 0.6661, 0.7238], ["O", 0.475, 0.2927, 0.6874], ["Y", 0.0678, 0.0556, 0.7265], ["Y", 0.3273, 0.8441, 0.8443], ["Y", 0.6671, 0.6819, 0.933], ["O", 0.3327, 0.1852, 0.6337], ["O", 0.9877, 0.4881, 0.9606], ["O", 0.9957, 0.3827, 0.6976], ["O", 0.7054, 0.7479, 0.8398]]}, "definitions": "The barrier for holes is the channel's valence edge less the insulator's, and that for electrons is the insulator's conduction edge less the channel's. By our own rule, the glass's valence edge passes over one filled level for every 20 anions, which in oxides usually puts it 0.2 to 0.7 eV under the highest, and with nitrogen can put it further. Its conduction edge passes over up to as many empty levels that are spread over fewer than ten atoms.", "run_times": ["r²SCAN and HSE06 on the channel's crystal (4 atoms): 11 s on 16 vCPUs (Intel Xeon).", "melt, quench and vibrations of the glass with PET-MAD, 6 runs (112 atoms): 2,056 to 2,208 s each on 4 vCPUs (AMD EPYC).", "r²SCAN relaxation of the glass in the DFT code, 6 runs (112 atoms): 217 to 766 s each on 16 vCPUs (Intel Xeon).", "levels of the glass in the DFT code, once with HSE06 and twice with dielectric-dependent PBE0, 6 runs (112 atoms): 439 to 732 s each on 16 vCPUs (Intel Xeon).", "melt and quench of the insulator on the channel with PET-MAD, 10 runs (293 atoms): 1,426 to 2,333 s each on 16 vCPUs (AMD EPYC).", "r²SCAN relaxation of the stack in the DFT code, 10 runs (383 atoms): 389 to 829 s each on 16 vCPUs (Intel Xeon)."]}